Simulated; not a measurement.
{"formula": "Ca2YW2O8(AsO4)", "space_group": "I4_1/a", "property": "surface energy and band edges", "of": {"face": "(1 0 3)", "termination": "Ca2YO2, with O at 0.20 Å beneath it as cut"}, "method": {"name": "r²SCAN on a slab, with HSE06 for the band edges that are marked so", "program": "dft", "known_error": "In our tests on ten faces, ionisation energies were on average 0.4 eV off in HSE06 and 0.8 in r²SCAN, and up to 1.1 and 1.7 too low (MgO), and seven faces' affinities 0.3 and 0.4 eV off on average, and up to 0.9 and 1.2; the surface energy is untested."}, "notes": ["The band edges are the crystal's own, and leave out the face's states in the gap.", "The cut breaks 12.5 Ca–O (2.33 to 2.62 Å) and 6.3 Y–O (2.31 to 2.40 Å) bonds per nm², for the two new faces together.", "The slab is bare and stoichiometric. A learned potential (PET-OMat) chose its cut and starting positions, from which r²SCAN relaxed it, with its middle held. A reconstruction may have been missed.", "The values leave out spin–orbit coupling.", "The remaining notes are on the crystal's structure and ground state.", "In a wide-gap oxide of Ti, V, Nb, Ta, Mo or W, the gap in r²SCAN is typically 0 to 15% below the measured edge of absorption, by our tests."], "values": {"surface_energy_J_per_m2": 0.91, "ionisation_energy_eV": 6.37, "electron_affinity_eV": 2.03, "ionisation_energy_hse06_eV": 7.13, "electron_affinity_hse06_eV": 1.67, "gap_at_face_eV": 3.89, "filled_surface_states_above_valence_top_eV": 0.45, "tensile_surface_stress_averaged_over_directions_N_per_m": 0.5, "outer_atoms_move_out_from_slab_middle_A": {"Ca": -0.24, "Y": -0.36, "O": {"least": 0.07, "greatest": 0.23}}}, "structure": {"origin_choice": 2, "cell": {"a": 5.144, "c": 33.953}, "sites": [["Ca", "8e", 0, 0.25, 0.4591], ["Y", "4a", 0, 0.25, 0.125], ["W", "8e", 0, 0.25, 0.2978], ["As", "4b", 0, 0.25, 0.625], ["O", "16f", 0.1345, 0.0089, 0.2665], ["O", "16f", 0.1592, 0.474, 0.071], ["O", "16f", 0.1852, 0.0427, 0.5976]], "relaxed_in": "r²SCAN", "starting_structure": "a measured one from the Crystallography Open Database", "slab": {"atoms": 180, "thickness_A": 23.4, "surface_cell": {"a": 5.14, "b": 18.82, "gamma": 97.9}}}, "ground_state": {"method": "r²SCAN", "program": "dft", "energy_above_hull_meV_per_atom": 0, "magnetic_order": "none"}, "run_times": {"this_property": ["The learned potential PET-OMat, first guess at the structure, which DFT may not use (36 atoms): 7 s on 4 vCPUs (AMD EPYC).", "The learned potential PET-OMat, screening and relaxations of candidate slabs, 5 runs: from 8 s (at most 128 atoms) to 11 min (at most 200 atoms, 6 faces) on 16 vCPUs, summing to 33 min.", "r²SCAN relaxation in a fixed cell, 8 runs (cell with vacuum): from 24 s (36 atoms, 16 k-points, 6 steps) to 4.6 min (216 atoms, 3 k-points, 9 steps) on 16 vCPUs (Intel Xeon), summing to 20 min.", "r²SCAN single point, 5 runs (36 atoms): from 42 s (9 k-points, cell with vacuum) to 93 s (32 k-points) on 4 vCPUs (Intel Xeon), summing to 5.8 min.", "r²SCAN single point, 10 runs (cell with vacuum): from 40 s (72 atoms, 16 k-points) to 3.5 min (180 atoms, 8 k-points) on 16 vCPUs (Intel Xeon), summing to 17 min.", "r²SCAN single point with band energies, 4 runs (cell with vacuum): from 2.0 min (72 atoms, 16 k-points, bands at 38 k-points) to 6.8 min (216 atoms, 3 k-points, bands at 11 k-points) on 16 vCPUs (Intel Xeon), summing to 21 min.", "r²SCAN single point with band energies (36 atoms, 25 k-points, bands at 1 k-point): 35 s on 4 vCPUs (Intel Xeon).", "HSE06 single point with band energies (36 atoms, 25 k-points, bands at 1 k-point): 41 s on 16 vCPUs (Intel Xeon).", "HSE06 single point, 4 runs (cell with vacuum): from 72 s (36 atoms, 9 k-points) to 9.1 min (144 atoms, 2 k-points) on 16 vCPUs (Intel Xeon), summing to 20 min.", "Together these used 30 vCPU-hours.", "These runs were for 4 cuts of its faces together."]}}